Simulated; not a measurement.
{"material": "amorphous Al₈₀Si₂₀ oxide", "nominal_atomic_percent": {"Al": 30.77, "O": 61.54, "Si": 7.69}, "how_its_cells_were_made": "The learned potential PET-MAD-S 1.6 cooled 6 melts of about 98 atoms (starting temperature 3200 to 3900 K) at 70 to 85 K/ps, with its pressure corrected to DFT's, to 45% of their starting temperature, and then to 300 K in a few ps. VASP, in r²SCAN+rVV10 without spin, then relaxed each glass's atoms and volume at 0 K. Springs kept the hot anions from pairing. So fast a quench leaves more disorder than a real glass has, and the composition may really crystallise or unmix.", "cell": "Number 6 of 6. One cell's values scatter about the glass's.", "atoms_in_the_cell": {"Al": 30, "O": 59, "Si": 7}, "structure": {"method": "A learned potential's quench, last relaxed in r²SCAN+rVV10 by our DFT code.", "cubic_cell_side_angstrom": 10.386, "positions_angstrom": {"Al": [[1.85, 4.97, 10.12], [4.08, 3.08, 10.22], [2.42, 6.17, 4.05], [3.0, 7.84, 8.91], [5.7, 8.37, 1.66], [0.72, 10.11, 8.1], [2.36, 2.91, 7.58], [9.72, 3.24, 6.49], [8.33, 0.98, 7.68], [4.47, 0.53, 2.01], [8.31, 6.15, 6.8], [5.98, 2.38, 3.77], [6.86, 3.29, 6.26], [7.48, 0.5, 0.43], [10.28, 2.68, 9.13], [0.2, 10.15, 0.48], [6.98, 3.47, 0.98], [7.02, 8.52, 4.6], [9.28, 8.64, 6.14], [2.1, 1.93, 2.0], [4.4, 7.33, 6.13], [8.32, 8.26, 1.6], [5.52, 5.62, 8.02], [9.69, 5.25, 0.9], [7.38, 6.32, 9.92], [0.79, 7.27, 2.05], [9.55, 2.14, 2.07], [6.11, 2.16, 8.54], [4.39, 10.11, 5.0], [2.51, 9.22, 2.72]], "O": [[5.12, 5.71, 6.13], [2.68, 7.13, 5.58], [9.46, 1.03, 3.39], [2.73, 0.57, 2.79], [7.06, 7.84, 0.42], [3.68, 5.05, 4.09], [6.01, 10.38, 1.21], [9.34, 1.51, 6.1], [6.8, 1.66, 6.94], [7.51, 2.21, 4.56], [1.55, 6.48, 8.85], [9.76, 7.15, 7.34], [2.73, 3.64, 9.14], [9.32, 6.49, 9.77], [0.24, 3.99, 10.21], [7.09, 8.48, 2.88], [7.23, 0.72, 9.12], [8.3, 4.44, 6.3], [5.86, 2.99, 10.12], [8.86, 9.82, 0.9], [3.27, 9.59, 9.09], [4.3, 7.18, 7.87], [5.2, 6.66, 1.9], [8.08, 9.88, 5.1], [5.93, 3.88, 7.71], [3.23, 3.72, 6.35], [5.56, 5.75, 9.83], [4.21, 9.14, 2.21], [0.68, 3.31, 7.62], [0.79, 5.68, 3.76], [1.74, 3.32, 2.91], [9.43, 7.01, 1.99], [8.8, 2.64, 8.23], [7.9, 4.92, 0.58], [0.41, 8.76, 9.39], [2.14, 1.08, 7.6], [9.69, 3.92, 2.4], [4.37, 10.34, 6.7], [0.09, 3.51, 4.97], [8.15, 2.08, 1.01], [3.62, 1.89, 1.03], [5.5, 3.43, 5.09], [1.72, 8.88, 7.2], [7.17, 6.33, 8.1], [0.57, 1.4, 1.3], [2.73, 9.48, 4.71], [5.11, 0.84, 3.81], [0.28, 8.53, 5.06], [0.2, 0.89, 9.35], [5.99, 3.25, 2.34], [3.45, 7.23, 0.08], [7.98, 7.44, 5.62], [2.28, 7.5, 2.99], [5.32, 8.5, 5.13], [3.54, 4.71, 0.68], [9.4, 9.85, 7.44], [1.03, 5.9, 1.02], [4.37, 1.67, 8.68], [1.05, 9.04, 1.61]], "Si": [[3.6, 0.38, 8.04], [0.5, 4.1, 3.57], [4.43, 6.09, 0.63], [4.28, 4.44, 5.42], [1.77, 8.55, 5.63], [8.62, 1.04, 4.73], [0.06, 7.23, 8.86]]}}, "density": {"method": "The volume that VASP's r²SCAN+rVV10 gave after the learned potential's quench.", "known_error": "It was 4% from the measured density (root mean square) in 45 oxide glasses and dense films.", "g_per_cm3": 2.89}, "thermal_conductivity": {"method": "Calculated by the harmonic theory of Allen and Feldman, in r²SCAN+rVV10 without spin, by our plane-wave PAW DFT code. That relaxed the cell's atoms again at its volume, to 0.003 eV/Å, and found its force constants by perturbation theory, at 500 eV and Γ. They were interpolated to 4×4×4 wavevectors, with the long-ranged forces of the Born charges. A mode's diffusivity sums its couplings to the others by the heat flux, and we gave that sum's delta function a Gaussian's standard deviation of 1.6 meV, which is four spacings of the lower half of the modes. The modes have Bose–Einstein statistics, and the structure is frozen at every temperature. Anharmonicity, the long free paths of sound waves, any electrons' heat and a film's interfaces are left out.", "known_error": "It usually reads low, and it failed its check on films. For about 55 bulk oxide glasses at room temperature, it gave a median 0.8 of the measured value, and 0.65 to 1.1 for eight in ten. About a quarter of those were measured as diffusivities, which we multiplied by our own heat capacities. For 19 oxide and nitride films the median was 0.8 too, but that range was 0.5 to 1.6, and it predicted the changes between one laboratory's films no better than assuming none. In–Zn and In–Ga–Zn oxides read 0.45 to 0.75, and no oxide of Hf or Zr could be checked. Other temperatures are nearly unchecked, and the cold values can be much lower still, as Si₃N₄'s was at 100 K.", "at_300_k_w_per_m_k": 1.28, "along_x_y_and_z_at_300_k_w_per_m_k": [1.38, 1.33, 1.12], "by_temperature_w_per_m_k": {"100 K": 0.498, "150 K": 0.78, "200 K": 0.996, "250 K": 1.16, "300 K": 1.28, "400 K": 1.43, "500 K": 1.52, "600 K": 1.58}}, "dielectric_response": {"method": "Perturbation theory in r²SCAN+rVV10 by our DFT code, on a shifted 2×2×2 mesh, with the ions' part from the harmonic modes at Γ. One soft mode can dominate that part in a cell.", "known_error": "These weren't themselves checked against measurements. In 356 oxide cells both constants were a median 2% above those of a method in VASP, whose static constant erred by about 25% against measured oxides. That one was 1.6 to 1.8 times too high for five of nine films with much La or Zr, and only 0.4 to 0.6 of the four highest measured constants, those of Nb₂O₅, SrTa₂O₆, LaLuO₃ and a bismuth borate.", "electronic_dielectric_constant": 2.62, "static_dielectric_constant": 7.54, "mean_born_charges_e": {"Al": 2.75, "O": -1.76, "Si": 3.09}}, "run_times": ["r²SCAN+rVV10 relaxation, perturbation theory with a field and Allen–Feldman sums in our DFT code (96 atoms): 314 s on 16 vCPUs (AMD EPYC)."]}